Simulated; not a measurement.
{"formula": "SrMnO3", "space_group": "Pm-3m", "property": "electronic permittivity and Born charges", "method": {"name": "HSE06 perturbation theory, with the ions held, on the structure from r²SCAN+U (U = 1.7 eV on Mn), in its magnetic order", "program": "dft", "known_error": "In our tests of HSE06 on 15 magnetic insulators, beside four in which it gave no value or didn't finish, the electronic permittivity was typically 6% from the measured one, and no crystal's mean error was much over 10%, except in two compounds of Eu, whose values were 20 and 51% too high."}, "notes": ["The indices and the reflectance, at normal incidence, hold well below the gap and above the vibrations, and the polarisability is by Clausius and Mossotti's relation.", "Tensors have x along a and y in the plane of a and b, and a Born tensor is that of the atom at its site's listed position, with a row for each direction of the field.", "The structure's stability wasn't tested in HSE06.", "The remaining notes are on the crystal's structure and ground state.", "In our tests on oxides, the gap in r²SCAN with a U missed measured ones by 0.5 eV on average, and was about as often too wide as too narrow.", "r²SCAN+U can choose the wrong magnetic order, or give one to a crystal that really has none."], "caution": "Some of these results are doubtful; see the notes after them.", "structure": {"cell": {"a": 3.798}, "sites": [["Sr", "1a", 0, 0, 0], ["Mn", "1b", 0.5, 0.5, 0.5], ["O", "3c", 0, 0.5, 0.5]], "relaxed_in": "r²SCAN+U (U = 1.7 eV on Mn)", "starting_structure": "a calculated one from the Materials Project"}, "values": {"electronic_permittivity": 7.28, "refractive_index": 2.7, "principal_refractive_indices": [2.697, 2.697, 2.697], "birefringence": 0.0, "reflectance_below_the_gap": 0.211, "electronic_polarisability_Å3_per_formula_unit": 8.85, "electronic_permittivity_tensor": [[7.28, 0, 0], [0, 7.28, 0], [0, 0, 7.28]], "born_charges_e": [{"site": "Sr", "mean": 2.55}, {"site": "Mn", "mean": 7.3}, {"site": "O", "mean": -3.28, "tensor": [[-6.52, 0, 0], [0, -1.66, 0], [0, 0, -1.66]]}]}, "measured": ["Measured: electronic permittivity 7.6 (cubic perovskite, ceramic, 300 K, infrared reflectivity above the phonon frequencies)."], "ground_state": {"method": "r²SCAN+U", "program": "dft", "energy_above_hull_meV_per_atom": 40, "magnetic_order": "antiferromagnetic"}, "notes_on_the_results": {"notes": ["Where the gap without exact exchange is narrow or closed, as it is here, HSE06's electronic permittivity can be far off.", "The remaining notes are on the crystal's structure and ground state.", "The crystal lies 40 meV per atom above another structure of this formula, one from the Materials Project in space group C222_1."]}, "run_times": {"this_property": ["HSE06 single point (10 atoms, 4×4×4 k-mesh, spin-polarised): 12 s on 16 vCPUs (AMD EPYC).", "HSE06 DFPT permittivity and Born charges with their ground state (10 atoms, 4×4×4 k-mesh, further k-points of its own for the field's response, spin-polarised): 9.0 min on 16 vCPUs (AMD EPYC).", "Together these used 2.4 vCPU-hours."]}}